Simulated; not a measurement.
{"formula": "MgNi2RuC", "space_group": "P4/mmm", "property": "band gap", "method": {"name": "HSE06, without phonons or spin–orbit coupling", "program": "dft", "known_error": "In our tests HSE06 closed several narrow gaps, of up to 0.3 eV, and an optical one of 0.75 eV. A zero can also be false where the real crystal has a lower symmetry."}, "values": {"band_gap_eV": 0.0}, "structure": {"cell": {"a": 3.807, "c": 3.976}, "sites": [["Mg", "1a", 0, 0, 0], ["Ni", "2e", 0, 0.5, 0.5], ["Ru", "1c", 0.5, 0.5, 0], ["C", "1d", 0.5, 0.5, 0.5]], "relaxed_in": "r²SCAN", "starting_structure": "a calculated one from the Alexandria database"}, "ground_state": {"method": "r²SCAN", "program": "dft", "energy_above_hull_meV_per_atom": 11, "band_gap_eV": 0.0, "magnetic_order": "none"}, "notes_on_the_results": {"notes": ["The valence and conduction bands overlap, by at least 0.33 eV."]}, "run_times": {"this_property": ["HSE06 single point with band energies (5 atoms, 250 k-points, bands at 10 k-points): 10 s on 16 vCPUs (AMD EPYC)."]}}